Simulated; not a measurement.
{"formula": "Cr2Pt6B", "space_group": "Fm-3m", "property": "orbital make-up of the electronic states", "method": {"name": "r²SCAN, with Löwdin's projections of the states", "program": "our DFT code", "known_error": "In our tests on 61 crystals, our DFT code and VASP agreed within 0.05 eV on a centre and 1 point on a share nine times in ten, but another choice of orbitals often changes a share by 10 to 60% of itself, and typically moves a centre by 0.1 eV, or by 0.3 for an early metal's d and 0.7 for a metal's p."}, "notes": ["Our DFT code projects the states on free atoms' orbitals, made orthogonal by Löwdin's method, and our own script averages over energy, so counts and shares are approximate.", "A shell's centre is the mean energy of the middle 80% of its filled states, over all its element's atoms, and its marks are the means around their 10% and 90% points. Its count includes its share of the bonds, so a formally empty shell has one too.", "Energies are from the Fermi level, and states are counted down to −12 eV, or −17 for Cr 3d and B 2p. A shell may have gaps between its marks, so its centre is a mean and needn't be a level. Weight in a distant band can pull a mark far out, and the centre too.", "Densities of states are of both spins, and are converged to about 5%, except beside narrow peaks and in dips. Those at the Fermi level are averaged over about 0.1 eV, so beside a steep edge they take in its tail.", "The rest of the states lies in shells that aren't named, such as most elements' outer s, or in no orbital, as between the atoms. Most metals' empty p shells aren't projected on, so their neighbours' counts and shares take in part of that weight.", "These states are calculated without spin–orbit coupling, which would split Pt 5d.", "The remaining notes are on the crystal's structure and ground state.", "r²SCAN puts the magnetic metals Cr, Fe and Co too low in energy beside many of their compounds, so one that has been made can seem unstable, most of all where that element is among its competing phases.", "r²SCAN can give a metal moments that are too large, or that the real one lacks, and can choose the wrong order."], "values": {"filled_shells": {"Cr 3d": {"electrons_per_atom": 4.8, "centre_eV": -1.71, "lower_mark_eV": -4.6, "upper_mark_eV": -0.3}, "Pt 5d": {"electrons_per_atom": 9.0, "centre_eV": -3.55, "lower_mark_eV": -6.1, "upper_mark_eV": -1.0}, "B 2p": {"electrons_per_atom": 2.6, "centre_eV": -6.06, "lower_mark_eV": -8.0, "upper_mark_eV": -2.0}}, "states_at_the_fermi_level_per_eV_per_atom": 0.82, "mean_states_per_eV_per_atom_in_ranges_from_the_fermi_level": {"−1.5 to 0 eV": 1.04, "−0.3 to 0 eV": 1.15, "0 to 0.3 eV": 0.56, "0 to 1.5 eV": 0.37}, "shares_at_the_fermi_level_percent": {"Pt 5d": 55, "Cr 3d": 39, "B 2p": 1, "the rest": 5}, "states_at_the_fermi_level_per_eV_per_atom_of_its_element": {"Cr 3d": 1.44, "Pt 5d": 0.68, "B 2p": 0.068}}, "structure": {"cell": {"a": 8.049}, "sites": [["Cr", "8c", 0.25, 0.25, 0.25], ["Pt", "24e", 0.2574, 0, 0], ["B", "4a", 0, 0, 0]], "relaxed_in": "r²SCAN", "starting_structure": "a calculated one from the Alexandria database"}, "ground_state": {"method": "r²SCAN", "program": "our DFT code", "energy_above_hull_meV_per_atom": 33, "magnetic_order": "ferromagnetic"}, "notes_on_the_results": {"notes": ["Within 1.5 eV of the Fermi level the density of states, per eV and atom and averaged over about 0.1 eV, is highest (1.31) at −0.35 eV. It stays above half of that from −1.33 to +0.08 eV. Within 1.5 eV of the Fermi level it is lowest (0.20) at +0.60 eV."]}, "run_times": {"this_property": ["Our DFT code, r²SCAN single point with density of states (9 atoms, 8×8×8 k-mesh, 14×14×14 k-mesh for the density of states, spin-polarised): 20 s on 16 vCPUs (AMD EPYC)."]}}